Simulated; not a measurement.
{"formula": "V2B3", "space_group": "Cmcm", "property": "optical response and colour of a metal", "method": {"name": "r²SCAN", "program": "dft", "known_error": "In our tests on 21 metals, its reflectance near 633 nm missed the measured one by 4 percentage points in the median, but by 19 to 28 in copper, TiN and AuAl₂, and in an earlier test by 38 in VN."}, "notes": ["The spectrum is that of independent particles, without local fields or spin–orbit coupling. The free electrons' damping isn't calculated, but taken as 0.1 eV. The transitions between bands are smeared by 0.1 eV, and their lifetimes, which would smooth peaks and dips, are left out.", "A reflectance is a flat surface's at normal incidence, and the colour is that of its mirror reflection in daylight. They and ε are means over polarisations. The film is free-standing and has that mean ε, and the sunlight is AM1.5G. The sphere is far smaller than the wavelength, and a value for a range is a mean over photon energy.", "The lowest plasmon is taken as the first energy at which ε₁ rises through zero with an ε₂ under 2, or under 5 if that zero is sharp."], "values": {"unscreened_plasma_energy_of_free_electrons_eV": 4.62, "least_unscreened_plasma_energy_over_polarisations_eV": 4.1, "polarisation_of_plasmon_and_onset": "along c", "lowest_plasmon_eV": null, "interband_onset_eV": null, "reflectance_percent": {"450 nm": 50, "550 nm": 51, "633 nm": 54, "650 nm": 54}, "permittivity_at_633_nm": {"ε1": 0.72, "ε2": 21}, "interband_ε2": {"0.5 eV": 72, "0.75 eV": 40, "1 eV": 31, "1.25 eV": 27, "1.5 eV": 22, "2 eV": 21, "3 eV": 16, "5 eV": 9.8}, "colour_CIELAB": {"L*": 77, "a*": 1, "b*": 1, "C*": 1}, "sunlight_absorbed_by_an_opaque_piece_percent": 41, "daylight_through_a_10_nm_film_percent": 22, "width_of_hyperbolic_range_eV": 0.0, "absorption_of_a_small_sphere_in_water_um2_per_um3": {"400 to 700 nm": 13, "700 to 1350 nm": 5.5}, "mean_interband_ε2_from_800_to_2500_nm": 35}, "structure": {"cell": {"a": 3.022, "b": 18.337, "c": 2.97}, "sites": [["V", "4c", 0, 0.0706, 0.25], ["V", "4c", 0, 0.7949, 0.25], ["B", "4c", 0, 0.3823, 0.25], ["B", "4c", 0, 0.4764, 0.25], ["B", "4c", 0, 0.669, 0.25]], "relaxed_in": "r²SCAN", "starting_structure": "a measured one from the Crystallography Open Database"}, "ground_state": {"method": "r²SCAN", "program": "dft", "energy_above_hull_meV_per_atom": 0, "magnetic_order": "none"}, "notes_on_the_results": {"notes": ["The free electrons' plasma energy is 4.62 eV (4.6 along a, 4.1 along b and 5.1 along c). The plasmon is given for light polarised along c, where the crystal conducts best. That polarisation's ε₁ first rises through zero at 1.95 eV, but with an ε₂ of 17 that is too damped to count as a plasmon. That polarisation has no plasmon up to 24 eV.", "For light polarised along c, the ε₂ of the transitions between bands is already over 1 at 0.3 eV, the lowest energy that is looked at, so no onset is given.", "At 633 nm, by axis, ε is −1.5 + 26i along a, 3.6 + 21i along b and 0.11 + 17i along c. Depending on the polarisation, it reflects 59% along a, 52% along b and 51% along c, a contrast of 8 points.", "The absorption of a small sphere of it in water has no strong, clear peak between 0.5 and 5 eV, but rises to 47 μm² per μm³ by 5 eV. The sphere's plasmon needs ε₁ near −3.5 and a small ε₂.", "From 1.44 eV to 3.64 eV, ε₁ is negative for one polarisation and positive for another, and that is the widest of several such stretches. But to count as hyperbolic it has to be larger in size than ε₂ in both, and no such range is 0.05 eV wide. Within that stretch it comes nearest at 1.57 eV, where ε is 1.7 + 26i along a, 4.1 + 19i along b and −4.5 + 21i along c."]}, "run_times": {"this_property": ["r²SCAN single point with independent-particle optics (10 atoms, 720 k-points, 51 empty bands): 18 min on 4 vCPUs (Intel Xeon)."]}}